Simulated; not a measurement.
{"formula": "Cs2MnTe3", "space_group": "Cmcm", "property": "electric field gradients and quadrupole couplings", "method": {"name": "r²SCAN+rVV10", "program": "dft", "known_error": "In our tests on 74 crystals, none a known magnet or with a U, 83 quadrupole couplings lay typically 10% from the measured ones, but small ones can be far off, and in four salts with nearly degenerate d orbitals Fe's Mössbauer splittings were mostly 1.6 to 3 times too large."}, "notes": ["The gradients are for atoms at rest. Vzz is the tensor's principal value of largest size. A coupling is the size of eQVzz/h, for the isotope's tabulated quadrupole moment Q (Stone, IAEA, INDC(NDS)-0833, 2021). A site's number counts its element's sites in the structure's order.", "Spin–orbit coupling is left out, which can move the gradients at and beside Te. In our tests it moved some heavy elements' by next to nothing, and Bi's in Bi₂Se₃ by over half.", "The gradients are those of the magnetic state, whose order, uneven filling of the orbitals or slight distortion can give a site a gradient or an asymmetry that the structure's symmetry forbids. Where it makes a site's atoms differ, the largest is given. An NQR line leaves out the hyperfine field of that order, which would split it.", "The remaining notes are on the crystal's structure and ground state.", "r²SCAN+rVV10 can give a metal moments that are too large, or that the real one lacks, and can choose the wrong order."], "caution": "Some of these results are doubtful; see the notes after them.", "structure": {"cell": {"a": 14.456, "b": 10.745, "c": 6.306}, "sites": [["Cs", "8g", 0.1453, 0.1624, 0.25], ["Mn", "4c", 0, 0.6075, 0.25], ["Te", "4c", 0, 0.8509, 0.25], ["Te", "8e", 0.3627, 0, 0]], "relaxed_in": "r²SCAN+rVV10", "starting_structure": "a calculated one from the Alexandria database"}, "values": {"sites": {"Cs": {"Vzz_1e21_V_per_m2": 3.59, "asymmetry": 0.84, "isotope": "133Cs", "quadrupole_coupling_size_MHz": 0.298, "highest_NQR_line_MHz": 0.059}, "Mn": {"Vzz_1e21_V_per_m2": -4.45, "asymmetry": 0.62, "Vzz_axis": "along b (towards a neighbouring Te)", "isotope": "55Mn", "quadrupole_coupling_size_MHz": 35.5, "highest_NQR_line_MHz": 10.0}, "Te1": {"Vzz_1e21_V_per_m2": 7.87, "asymmetry": 0.21}, "Te2": {"Vzz_1e21_V_per_m2": 55.7, "asymmetry": 0.3}}}, "ground_state": {"method": "r²SCAN+rVV10", "program": "dft", "energy_above_hull_meV_per_atom": 85, "magnetic_order": "antiferromagnetic"}, "notes_on_the_results": {"notes": ["By Löwdin's projections, Mn's d orbitals hold 5.45 electrons, and dxy + dx²−y² − (dxz + dyz)/2 − dz² is −0.09, with z along the axis of Vzz. These counts move charge from anions to cations, so they compare only between sites with like neighbours, and to about 0.03 electron. A positive imbalance makes Vzz more positive, but uneven p orbitals, which aren't counted, often outweigh it.", "At Cs, Te1 and Te2, a coarser mesh of k-points may change the gradient by up to a quarter, or by 0.04 × 10²¹ V/m² where it is small.", "Where the asymmetry is near 1, Vzz's sign and axis say little."]}, "run_times": {"this_property": ["r²SCAN+rVV10 single point with electric field gradients, 2 runs (24 atoms, spin-polarised): 3.7 min (96 k-points) and 6.9 min (180 k-points) on 16 vCPUs (Intel Xeon).", "r²SCAN+rVV10 single point (24 atoms, 128 k-points, spin-polarised): 3.8 min on 16 vCPUs (Intel Xeon).", "Together these used 3.8 vCPU-hours."]}}